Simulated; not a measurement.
{"formula": "Mn(SO4)F", "space_group": "C2/c", "property": "band gap", "method": {"name": "HSE06, without phonons or spin–orbit coupling", "program": "dft", "known_error": "In our tests on 44 magnetic insulators of 3d metals, HSE06 missed the measured gap, mostly an edge of absorption, by 0.7 eV on average, and was usually too wide."}, "notes": ["Whether the gap is direct is judged in the zone of the magnetic cell, which is twice as large as the crystal's primitive cell and folds its bands.", "HSE06 can hold up moments and open a false gap in a compound that is really a metal, as many with one d electron or a mixed valence are.", "The remaining notes are on the crystal's structure and ground state.", "r²SCAN+U can choose the wrong magnetic order, or give one to a crystal that really has none."], "caution": "The crystal's structure or ground state is in some doubt; see the notes after the results.", "values": {"band_gap_eV": 1.76, "gap_type": "direct", "least_direct_gap_eV": 1.76, "sizes_of_the_largest_moments_within_atomic_spheres_μB": {"Mn": 3.35}}, "structure": {"cell": {"a": 7.156, "b": 7.35, "c": 7.096, "beta": 117.62}, "sites": [["Mn", "4c", 0.25, 0.25, 0], ["S", "4e", 0, 0.1359, 0.25], ["O", "8f", 0.1, 0.2652, 0.1608], ["O", "8f", 0.1603, 0.0266, 0.4196], ["F", "4e", 0, 0.6753, 0.25]], "relaxed_in": "r²SCAN+U (U = 1.7 eV on Mn)", "starting_structure": "a calculated one, made by putting other elements into a structure from the Materials Project or the Crystallography Open Database and relaxing it with the learned potential PET-OMat"}, "ground_state": {"method": "r²SCAN+U", "program": "dft", "energy_above_hull_meV_per_atom": 16, "band_gap_eV": 0.24, "magnetic_order": "antiferromagnetic"}, "notes_on_the_results": {"notes": ["The remaining notes are on the crystal's structure and ground state.", "The crystal lies 16 meV per atom above another structure of this formula, one built by analogy with a form of FeSO₄F, in space group P-1.", "In rougher runs, whose k-points may differ, another magnetic order has nearly the lowest one's energy, and a gap in r²SCAN+U that is about 0.4 eV wider."]}, "run_times": {"this_property": ["HSE06 single point with band energies, 2 runs (28 atoms, 3×3×3 k-mesh, bands at 7 k-points, spin-polarised): 65 to 72 s each on 16 vCPUs (AMD EPYC)."]}}